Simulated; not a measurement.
{"formula": "GdBr2Cl", "space_group": "C2/m", "property": "magnetic ground state among collinear orders", "method": {"name": "r²SCAN+rVV10", "program": "dft", "known_error": "On compounds whose moments are Gd's in our tests, it told rightly whether a magnet has a net moment or is an antiferromagnet in 74 of 88, and gave a net moment to 14 of the 68 antiferromagnets. Its competing phases and elements may have used any of our builds. Put on one zero, their energies agreed within 0.13 meV per atom in nine of ten, but about one magnetic run in fifty ended in another state."}, "notes": ["The moments are spins alone, and a site's is that within a sphere whose radius is about 0.4 of its atom's shortest bond.", "The gap of a halide in r²SCAN+rVV10 is typically 25 to 35% too narrow, by our tests."], "caution": "Some of these results are doubtful; see the notes after them.", "values": {"magnetic_order": "antiferromagnetic", "kind_of_order_is_decided_in_this_method": true, "net_moment_μB_per_formula_unit": 0.0, "site_moments_μB": {"Gd": [6.95, -6.95]}, "list_of_orders": [{"order": "the ground state's order (spins opposed in all of the Gd–Gd pairs at 4.00 Å, all at 4.15 Å, none at 6.70 Å and all at 6.73 Å)", "energy_meV_per_magnetic_atom": -1.9}, {"order": "spins opposed in all of the Gd–Gd pairs at 4.00 Å, all at 4.15 Å, all at 6.70 Å and none at 6.73 Å", "energy_meV_per_magnetic_atom": -1.8}, {"order": "spins opposed in all of the Gd–Gd pairs at 4.00 Å, half at 4.15 Å, none at 6.70 Å and half at 6.73 Å", "energy_meV_per_magnetic_atom": -1.3}, {"order": "spins opposed in all of the Gd–Gd pairs at 4.00 Å, half at 4.15 Å, all at 6.70 Å and half at 6.73 Å", "energy_meV_per_magnetic_atom": -1.3}, {"order": "parallel spins", "energy_meV_per_magnetic_atom": 0}]}, "structure": {"cell": {"a": 7.221, "b": 12.088, "c": 6.701, "beta": 110.44}, "sites": [["Gd", "4g", 0, 0.1653, 0], ["Br", "8j", 0.2436, 0.1713, 0.7493], ["Cl", "4i", 0.2083, 0, 0.2401]], "relaxed_in": "r²SCAN+rVV10", "starting_structure": "a calculated one from the Open Quantum Materials Database"}, "ground_state": {"method": "r²SCAN+rVV10", "program": "dft", "energy_above_hull_meV_per_atom": 44}, "notes_on_the_results": {"notes": ["By their coarse meshes of k-points, the list's energies can be several meV off.", "Spins are opposed in all of the Gd–Gd pairs at 4.00 Å and in all at 4.15 Å. The spins form alternating (010) layers, 2.0 to 4.0 Å apart.", "This is the lowest state found from 12 collinear starts. The list's distances and energies, per Gd, are from rougher runs with fewer k-points, on the structure relaxed from parallel spins. With the two compared states relaxed and with the full k-points, this state lies 1.8 meV per Gd below parallel spins. The list leaves out further states, from −1.2 up."]}}